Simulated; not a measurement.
{"formula": "Li3Cr2TiO6", "space_group": "P-1", "property": "refractive index and optical absorption", "method": {"name": "r²SCAN+U by independent particles, moved to HSE06's gap, without excitons, local fields, phonons or spin–orbit coupling", "program": "dft", "known_error": "We have no test on magnets, and in our tests on 54 other crystals with direct gaps over 1.2 eV, it missed the refractive index measured below the gap by 3% on average."}, "notes": ["In a magnet one shift for all transitions is crude, and those within an ion's own shell, which colour many such crystals, are missing.", "HSE06 can hold up moments and open a false gap in a compound that is really a metal, as many with one d electron or a mixed valence are.", "The onsets share the error of HSE06's gap. In our tests on 44 magnetic insulators of 3d metals, HSE06 missed the measured gap, mostly an edge of absorption, by 0.7 eV on average, and was usually too wide.", "The remaining notes are on the crystal's structure and ground state.", "The crystal's structure is within 0.1 Å of space group C2/m.", "In our tests on oxides, the gap in r²SCAN with a U missed measured ones by 0.5 eV on average, and was about as often too wide as too narrow.", "r²SCAN+U can choose the wrong magnetic order, or give one to a crystal that really has none.", "With a U, an order of the d orbitals can distort a crystal far more than it really does."], "caution": "The crystal's structure or ground state is in some doubt; see the notes after the results.", "values": {"refractive_index_at_long_wavelengths": 2.09, "electronic_permittivity": 4.39, "refractive_index_at_589_nm": 2.19, "refractive_index_at_589_nm_by_polarisation": {"at 37° from b": 2.0, "at 53° from a": 2.23, "at 37° from a": 2.33}, "birefringence_at_long_wavelengths": 0.229, "birefringence_at_589_nm": 0.334, "abbe_number": null, "onset_of_direct_absorption_at_1_per_μm_eV": 2.37, "onset_above_band_gap_eV": 0.23, "onset_of_direct_absorption_at_10_per_μm_eV": 3.2, "direct_absorption_at_589_nm_per_μm": 0, "efficiency_of_an_ideal_solar_cell_0.5_μm_thick_by_direct_absorption_percent": 12.0}, "structure": {"cell": {"a": 2.929, "b": 5.874, "c": 6.603, "alpha": 103.36, "beta": 102.76, "gamma": 90.59}, "sites": [["Li", "1a", 0, 0, 0], ["Li", "2i", 0.3317, 0.6654, 0.6569], ["Cr", "2i", 0.3279, 0.1665, 0.6649], ["Ti", "1c", 0, 0.5, 0], ["O", "2i", 0.1636, 0.599, 0.3316], ["O", "2i", 0.1796, 0.0692, 0.3462], ["O", "2i", 0.4891, 0.743, 0.0119]], "relaxed_in": "r²SCAN+U (U = 1 eV on Cr and 1.4 eV on Ti)", "starting_structure": "a calculated one from the Materials Project"}, "ground_state": {"method": "r²SCAN+U", "program": "dft", "energy_above_hull_meV_per_atom": 27, "magnetic_order": "antiferromagnetic"}, "notes_on_the_results": {"notes": ["Every transition is moved up by 0.85 eV, which makes the least direct gap 2.24 eV, as in HSE06. The band gap in HSE06 is 2.13 eV, and without phonons nothing is absorbed between the two.", "The transition across r²SCAN+U's least direct gap is forbidden or nearly so: its Kane energy 2|p|²/m is under 0.01 eV. No transition at that point up to 3.0 eV higher has a mean Kane energy of 1 eV.", "Some polarisation reaches 1 per μm at 2.29 eV, and each has done so by 3.35 eV. But they don't all reach it at once until 4.31 eV.", "Up to 9 eV, the mean ε₂, smoothed by 0.1 eV, has peaks of 2.1 at 3.3 eV, 1.2 at 4.7 eV, 5.8 at 6.7 eV and 5.5 at 7.9 eV.", "The mean index rises by 0.0865 from 656 to 486 nm, for an Abbe number of 13.8, which doesn't count, since the crystal absorbs at or near those wavelengths.", "Sunlight (AM1.5G) offers 11.8 mA/cm² above the band gap of 2.13 eV, of which a film 500 nm thick on a mirror, with no reflection at its front, absorbs 7.2 by direct transitions. With only the radiative loss of a perfect absorber with that gap, a film's efficiency would be 12.0%.", "The remaining notes are on the crystal's structure and ground state.", "The crystal's relaxation began in space group C2/m with 12 atoms in the primitive cell, and didn't keep that symmetry.", "The lowest calculated mixture of competing phases rests on the fitted energy of Cr, with which that metal's compounds are usually off by 0.1 eV for each of its atoms, and seldom by over 0.3. Alloys and other metal-rich compounds of Cr are left out in r²SCAN+U, and one of them might lower the mixture."]}, "run_times": {"this_property": ["HSE06 single point with band energies (24 atoms, 48 k-points, bands at 5 k-points, spin-polarised): 84 s on 16 vCPUs (Intel Xeon).", "r²SCAN+U single point with independent-particle optics (24 atoms, 240 k-points, 171 bands, k·p interpolation between the k-points, spin-polarised): 2.3 min on 16 vCPUs (Intel Xeon).", "r²SCAN+U single point with independent-particle optics (24 atoms, 240 k-points, 1 k-point for the optics, 59 empty bands, spin-polarised): 1.9 min on 16 vCPUs (Intel Xeon).", "Together these used 89 vCPU-minutes."]}}